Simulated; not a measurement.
{"what": "The passage of one Ir atom through monolayer 1T-PtS₂ with two S vacancies, one in each face and as close as they can be.", "series": ["Metals through monolayer 1T-PtS₂ with two S vacancies, one in each face and as close as they can be (the metal changes)", "Ir through openings in monolayer 1T-PtS₂ (the opening changes)", "Ir through sheets with two chalcogen vacancies, one in each face and as close as they can be (the sheet changes)"], "method": "Plane-wave PAW DFT in our DFT code, with a smooth cutoff about 570 eV, Gaussian smearing of 0.01 eV, a dipole correction and a search for lower electronic states at each minimum and top. Structures, and every value that names no other method, are from r²SCAN+rVV10 on Γ alone, at its own lattice constant. The values of HSE06+rVV10, rev-vdW-DF2, RPBE are single points at those structures, and not their own minima or saddles. HSE06's rVV10 has our DFT code's own fitted damping. RPBE has no dispersion. Each value under energies includes the change that r²SCAN+rVV10 gave on a Γ-centred 3×3 k-mesh. The periodic cell is neutral, with one guest, and the sheet free-standing, with no substrate, metal film or field. Energies are static, with no zero-point or thermal terms, and with collinear spin and no spin–orbit coupling.", "search": "The learned potential PET-MAD-S 1.6 proposed the structures: it dropped the atom on up to ten spots of each face (or of one, where they're alike) and put it at 16 random places in the sheet, all within 3.3 Å of the defect's middle, and relaxed 15 ways through, of which 3 had their minima relaxed in DFT. The minima and tops given here were then relaxed in r²SCAN+rVV10, with every atom free and the cell fixed, the tops by a climbing elastic band. The atom was also dropped into the widest channel in r²SCAN+rVV10 itself. The path is the lowest over all those hops, which may be joined through copies by symmetry. Hops that looked far lower than the highest weren't climbed. No path was tried on which the atom stays behind in place of one of the sheet's, so a lower route may exist. As the faces are alike, r²SCAN+rVV10 also climbed a band, with no proposal, from one or more of the stops on the lowest path found until then to the same stop turned over, so that the way out could be a copy of the way in.", "lab_check": "The barriers are unchecked, as we found no measured one for a metal's passage through a known opening. Against related measurements, mostly on supported sheets or bulk crystals, r²SCAN+rVV10 missed two of our marks. Taking a top under the free atom's energy plus 0.3 eV as passable, it gave 4 of 5 reported outcomes (3 of them inferred with DFT's help), but not the only one that was blocked, Au at bilayer silica. For K on graphene it gave a binding 46% (0.46 eV) stronger, and a height just over 7% lower, than those on graphite, against marks of 25% and 7%. It met our marks on 6 bond lengths in graphene's holes (1.2% off on average; 4 are EXAFS fits of N-doped carbon powders) and on adatoms' sites and magnetism (5 of 6 right, but not Co's site).", "known_errors": "The search can miss a lower path or minimum. A second one, with other random starts and twice the effort, moved 5 of 58 random cases' barriers by over 0.1 eV: one down by 0.4 eV (53%), and four up by 8 to 14%. Another learned potential led DFT to a barrier over 0.1 eV lower in 2 of 27 (by 4 to 5%), and to such a deeper minimum in 1 of 28 (by 7% of its binding). Cells about twice as large moved 10 barriers by 0.05 eV on average (1.5% of their mean, but 45% of the smallest), and their binding energies by up to 7%, though the cases that depend most on the k-mesh weren't among them. In 4 cases VASP, on the same structures, differed by up to 0.02 eV in the barrier (at most 8%) and up to 0.13 eV in the binding energy (29% of that one).", "definitions": "A minimum counts if the guest has pulled none of the sheet's atoms from its place and lies within 4.1 Å of the defect's axis, or else only where no other was found. A landing is the lowest such one that an atom dropped from that side relaxed into, which can lie within the sheet, or at which the proposed paths stopped at over 1.8 Å from the middle on that side, if the way from there has the same top. A barrier is the path's top over that landing, so it leaves out the energy to get away again afterwards. The binding energy is the free atom's and the empty sheet's, less that of the deepest minimum that counts, which needn't lie on the path. A height is over the sheet's middle plane, as that lies about the atom. The solid metal is fcc Ir.", "empty_sheet": {"cell": "Pt16S30", "unstrained_lattice_constant_A": 3.524, "faces_are_alike": true, "widest_straight_channel_radius_to_the_nuclei_A": 1.9, "cell_moment_muB": {"r²SCAN+rVV10": 0.0, "HSE06+rVV10": 0.0, "rev-vdW-DF2": 0.0, "RPBE": 0.0}, "highest_filled_and_lowest_empty_level_from_the_upper_vacuum_eV": {"r²SCAN+rVV10": [-6.14, -5.29], "HSE06+rVV10": [-6.33, -5.17]}, "about": "This is the lowest form that was found from starts near the plain cut. One whose atoms have hopped to other sites could be lower.", "largest_move_as_the_opening_relaxed_A": 0.17}, "free_atom_moment_muB": {"r²SCAN+rVV10": 3.0, "HSE06+rVV10": 3.0, "rev-vdW-DF2": 3.0, "RPBE": 3.0}, "outcome": "A trap lies on the path, out of which the atom has to climb about 2.6 eV in r²SCAN+rVV10, more than the barrier from above. In r²SCAN+rVV10 the opening holds the atom 2.0 eV more tightly than the perfect sheet does, so getting away costs more than passing.", "energies": {"barrier_from_above_eV": {"r²SCAN+rVV10": 1.3, "HSE06+rVV10": 1.51, "rev-vdW-DF2": 0.95, "RPBE": 0.84}, "binding_energy_eV": {"r²SCAN+rVV10": 5.59, "HSE06+rVV10": 5.53, "rev-vdW-DF2": 5.48, "RPBE": 4.29}, "top_over_the_free_atom_eV": {"r²SCAN+rVV10": -4.29, "HSE06+rVV10": -4.02, "rev-vdW-DF2": -4.53, "RPBE": -3.45}, "deepest_minimum_over_the_solid_metal_eV": {"r²SCAN+rVV10": 2.0}, "top_over_the_solid_metal_eV": {"r²SCAN+rVV10": 3.29}, "deepest_minimum_over_an_adatom_on_the_perfect_sheet_eV": {"r²SCAN+rVV10": -2.03, "HSE06+rVV10": -2.42, "rev-vdW-DF2": -1.57, "RPBE": -1.41}, "top_over_an_adatom_on_the_perfect_sheet_eV": {"r²SCAN+rVV10": -0.73, "HSE06+rVV10": -0.91, "rev-vdW-DF2": -0.62, "RPBE": -0.57}}, "agreement": {"barrier_from_above": "The 4 functionals span 0.67 eV (52% of r²SCAN+rVV10's value), and agree on the sign.", "binding_energy": "The 4 functionals span 1.30 eV (23% of r²SCAN+rVV10's value), and agree on the sign.", "top_over_the_free_atom": "The 4 functionals span 1.08 eV (25% of r²SCAN+rVV10's value), and agree on the sign."}, "landing_from_above": {"height_A": 1.44, "nearest_neighbours_A": {"Pt": [2.48, 2.48, 2.53]}, "guest_hirshfeld_moment_muB": 0.85, "guest_bader_charge_e": 0.12, "largest_move_of_a_sheet_atom_A": 0.17, "cell_moment_muB": {"r²SCAN+rVV10": 1.0, "HSE06+rVV10": 1.0, "rev-vdW-DF2": 1.0, "RPBE": 1.0}, "highest_filled_and_lowest_empty_level_from_the_upper_vacuum_eV": {"r²SCAN+rVV10": [-5.9, -5.11], "HSE06+rVV10": [-6.23, -4.82]}}, "top_of_the_path": {"height_A": 1.62, "nearest_neighbours_A": {"S": [2.25, 2.44], "Pt": [2.47, 2.83]}, "guest_hirshfeld_moment_muB": 0.37, "guest_bader_charge_e": 0.28, "sheet_bonds_opened": ["Pt–S from 2.41 to 3.33 Å"], "largest_move_of_a_sheet_atom_A": 0.98, "cell_moment_muB": {"r²SCAN+rVV10": 1.0, "HSE06+rVV10": 1.0, "rev-vdW-DF2": 1.0, "RPBE": 1.0}, "highest_filled_and_lowest_empty_level_from_the_upper_vacuum_eV": {"r²SCAN+rVV10": [-5.77, -5.46], "HSE06+rVV10": [-6.09, -5.32]}, "energy_of_bending_the_sheet_alone_eV": 2.12}, "lower_minimum_with_an_atom_of_the_sheet_out_of_its_place": {"under_the_deepest_that_counts_eV": 1.25, "height_A": 0.13, "from_the_axis_A": 1.82, "nearest_neighbours_A": {"S": [2.26, 2.34, 2.35, 2.36], "Pt": [2.5]}, "sheet_bonds_opened": ["Pt–S from 2.41 to 4.86 Å", "Pt–S from 2.41 to 3.51 Å", "Pt–S from 2.35 to 3.48 Å", "Pt–S from 2.35 to 3.36 Å"], "sheet_bonds_made": ["Pt–Pt from 3.18 to 2.51 Å", "Pt–Pt from 3.39 to 2.54 Å"]}, "path": {"about": "From above to below, in r²SCAN+rVV10, without the finer mesh. Energies count from the landing from above, and the images' include the smearing's entropy.", "steps": [{"minimum_eV": 0.0, "height_A": 1.44, "nearest_neighbours_A": {"Pt": [2.48, 2.48, 2.53]}}, {"hop": "climbed", "top_eV": 1.35, "images_height_A": [1.44, 1.42, 1.45, 1.62, 1.65, 1.2, 0.56, 0.13], "images_eV": [0.0, 0.3, 1.24, 1.35, 0.91, 0.75, -0.51, -1.25], "images_cell_moment_muB": [1.0, 1.0, 1.0, 1.0, 1.0, 1.0, 1.0, 1.0]}, {"minimum_eV": -1.25, "height_A": 0.13, "nearest_neighbours_A": {"S": [2.26, 2.34, 2.35, 2.36], "Pt": [2.5]}}, {"hop": "climbed", "top_eV": 0.75, "images_height_A": [0.13, 0.17, 0.14, -0.01, 0.0, -0.0, -0.11, -0.19, -0.13], "images_eV": [-1.25, -0.98, 0.13, 0.6, 0.75, 0.6, 0.2, -0.92, -1.25], "images_cell_moment_muB": [1.0, 1.0, 1.0, 1.0, 1.0, 1.0, 1.0, 1.0, 1.0]}, {"minimum_eV": -1.25, "height_A": -0.13, "nearest_neighbours_A": {"S": [2.26, 2.34, 2.35, 2.36], "Pt": [2.5]}}, {"hop": "a copy of another by symmetry", "top_eV": 1.35, "images_height_A": [-0.13, -0.56, -1.2, -1.65, -1.62, -1.45, -1.42, -1.44], "images_eV": [-1.25, -0.51, 0.75, 0.91, 1.35, 1.24, 0.3, 0.0], "images_cell_moment_muB": [1.0, 1.0, 1.0, 1.0, 1.0, 1.0, 1.0, 1.0]}, {"minimum_eV": 0.0, "height_A": -1.44, "nearest_neighbours_A": {"Pt": [2.48, 2.48, 2.53]}}], "crosses_this_far_from_the_axis_A": 2.5, "higher_paths_tops_eV": [1.7, 1.86, 2.17]}, "structures": {"about": "Cartesian positions in Å, from r²SCAN+rVV10, of the guest and of 24 of the sheet's atoms about its way.", "cell": [[14.094, 0.0, 0.0], [-7.047, 12.206, 0.0], [0.0, 0.0, 16.0]], "empty": ["Pt -0.80 1.38 0.00", "S -0.84 3.47 1.19", "S -2.58 2.47 -1.19", "Pt 2.62 -4.54 0.00", "Pt 0.80 -1.38 0.00", "S 2.58 -2.47 1.19", "S 0.84 -3.47 -1.19", "Pt 2.59 1.50 -0.08", "S 4.33 0.50 1.22", "S 2.55 -0.49 -1.29", "Pt 0.87 4.53 -0.05", "S 2.60 3.50 1.22", "S 0.85 2.45 -1.29", "Pt 4.35 -1.51 -0.05", "S 4.38 -3.56 -1.29", "S 4.42 2.55 -1.22", "Pt -4.35 1.51 0.05", "S -2.55 0.49 1.29", "S -4.33 -0.50 -1.22", "Pt -0.87 -4.53 0.05", "S 0.89 -5.57 1.29", "Pt -2.59 -1.50 0.08", "S -0.85 -2.45 1.29", "S -2.60 -3.50 -1.22"], "landing_from_above": ["Ir 0.86 0.50 1.45", "Pt -0.91 1.51 0.04", "S -0.88 3.55 1.21", "S -2.67 2.53 -1.26", "Pt 2.64 -4.57 -0.01", "Pt 0.85 -1.54 0.04", "S 2.64 -2.54 1.21", "S 0.85 -3.58 -1.26", "Pt 2.64 1.53 -0.03", "S 4.38 0.50 1.24", "S 2.57 -0.50 -1.24", "Pt 0.87 4.56 -0.03", "S 2.62 3.54 1.24", "S 0.85 2.47 -1.24", "Pt 4.38 -1.52 -0.03", "S 4.39 -3.56 -1.28", "S 4.46 2.58 -1.27", "Pt -4.39 1.52 0.03", "S -2.61 0.51 1.29", "S -4.34 -0.50 -1.22", "Pt -0.88 -4.57 0.03", "S 0.89 -5.59 1.26", "Pt -2.59 -1.50 0.07", "S -0.87 -2.51 1.29", "S -2.60 -3.51 -1.22"], "top_of_the_path": ["Ir 1.15 -0.67 1.35", "Pt -0.75 1.34 0.03", "S -0.86 3.49 1.28", "S -2.59 2.50 -1.14", "Pt 2.61 -4.50 0.08", "Pt 0.49 -1.38 -0.93", "S 2.66 -2.34 1.41", "S 0.91 -3.61 -1.38", "Pt 2.57 1.40 0.04", "S 4.36 0.46 1.25", "S 2.61 -0.44 -1.46", "Pt 0.88 4.51 0.02", "S 2.61 3.46 1.30", "S 0.88 2.43 -1.21", "Pt 4.34 -1.52 -0.04", "S 4.36 -3.57 -1.22", "S 4.40 2.55 -1.18", "Pt -4.36 1.51 0.07", "S -2.54 0.47 1.28", "S -4.37 -0.50 -1.21", "Pt -0.84 -4.55 -0.04", "S 0.86 -5.55 1.29", "Pt -2.61 -1.48 0.04", "S -0.64 -2.28 0.96", "S -2.62 -3.52 -1.26"]}, "run_times": ["relaxation with r²SCAN+rVV10 in our DFT code (3 atoms): 8 s on 8 vCPUs (AMD EPYC).", "starting structures, relaxed by the learned potential PET-MAD-S 1.6 (46 atoms): 41 s on 4 vCPUs (AMD EPYC).", "r²SCAN+rVV10 relaxations in our DFT code, with searches for lower electronic states, 27 runs (46 to 47 atoms): 76 to 496 s each on 16 vCPUs (AMD EPYC, Intel Xeon).", "a search for resting places and paths, by the learned potential PET-MAD-S 1.6 (47 atoms): 1,054 s on 8 vCPUs (AMD EPYC).", "r²SCAN+rVV10 climbing elastic band in our DFT code, with a search for lower electronic states at its top, 7 runs (47 atoms): 747 to 2,826 s each on 16 vCPUs (AMD EPYC, Intel Xeon).", "single points in our DFT code, with searches for lower electronic states, by r²SCAN+rVV10, rev-vdW-DF2, RPBE, 4 runs (1 to 47 atoms): 139 to 780 s each on 16 vCPUs (AMD EPYC, Intel Xeon).", "HSE06+rVV10 single point in our DFT code, started from r²SCAN+rVV10's, with searches for lower electronic states, 3 runs (1 to 47 atoms): 32 to 42 s each on one H200.", "HSE06+rVV10 single point in our DFT code, started from r²SCAN+rVV10's, with searches for lower electronic states (47 atoms): 56 s on one H100.", "single points in our DFT code, with searches for lower electronic states, by r²SCAN+rVV10 (46 atoms): 167 s on 16 vCPUs (AMD EPYC).", "r²SCAN+rVV10 relaxation of the solid metal in our DFT code (1 atoms): 9 s on 8 vCPUs (AMD EPYC)."]}